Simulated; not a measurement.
{"formula": "TiRhZn2", "space_group": "Pmmn", "property": "Bader charges", "method": {"name": "r²SCAN, with Bader's analysis of the density", "program": "our DFT code", "known_error": "In our tests on over 100 crystals, our DFT code's and VASP's mean charges of an element differed by 0.01 e in the median, and by about 0.3 e at most, in perchlorates, where our DFT code's match a calculation with all the electrons."}, "notes": ["A Bader charge is not an oxidation state: in a salt it's usually smaller, and in an alloy it also counts how the atoms share the space.", "Our own script averages the atoms' charges, and gives any maximum of the density on a bond between two like atoms of a non-metal or metalloid to those atoms.", "Electrons between the atoms, as in an electride, count as an atom's unless the density has a maximum there."], "structure": {"origin_choice": 2, "cell": {"a": 4.377, "b": 5.52, "c": 4.679}, "sites": [["Ti", "2a", 0.25, 0.25, 0.1311], ["Rh", "2b", 0.25, 0.75, 0.1635], ["Zn", "4e", 0.25, 0.5074, 0.652]], "relaxed_in": "r²SCAN", "starting_structure": "a calculated one from the Alexandria database"}, "values": {"mean_charges_e": {"Ti": 1.42, "Rh": -1.17, "Zn": -0.12}, "mean_basin_volumes_Å3": {"Ti": 10.0, "Rh": 19.2, "Zn": 13.7}}, "ground_state": {"method": "r²SCAN", "program": "our DFT code", "energy_above_hull_meV_per_atom": 32, "magnetic_order": "none"}, "run_times": {"this_property": ["Our DFT code, r²SCAN single point with Bader charges (8 atoms, 784 k-points): 32 s on 4 vCPUs (AMD EPYC)."]}}